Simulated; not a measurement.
{"formula": "Pu", "space_group": "P6_3/mmc", "property": "electric field gradients and quadrupole couplings", "method": {"name": "r²SCAN", "program": "dft", "known_error": "In our tests on 74 crystals, none a known magnet or with a U, 83 quadrupole couplings lay typically 10% from the measured ones, but small ones can be far off, and in four salts with nearly degenerate d orbitals Fe's Mössbauer splittings were mostly 1.6 to 3 times too large."}, "notes": ["Nothing at Pu counts as a value, since the f shell may be partly filled, and this calculation can't be relied on for which of its orbitals are filled.", "Spin–orbit coupling is left out, which can move the gradients at and beside Pu. In our tests it moved some heavy elements' by next to nothing, and Bi's in Bi₂Se₃ by over half.", "The gradients are those of the magnetic state, whose order, uneven filling of the orbitals or slight distortion can give a site a gradient or an asymmetry that the structure's symmetry forbids.", "The remaining notes are on the crystal's structure and ground state.", "A partly filled 5f shell has several states in r²SCAN, and a calculation can end in one that is up to 0.1 eV per atom above the lowest, with another gap and another ranking of the magnetic orders. In our tests, r²SCAN's volumes for metals with moments on plutonium ran from 6% too small to 10% too large.", "The ground state's moments on plutonium are the spins alone, without the orbital moments that spin–orbit coupling brings. The real moments on plutonium, and their order, may be quite different, and in many such metals they vanish.", "DFT can miss strong correlation in the 5f bands of plutonium, so the real states at the Fermi level may be quite different.", "r²SCAN can give a metal moments that are too large, or that the real one lacks, and can choose the wrong order."], "caution": "The crystal's structure or ground state is in some doubt; see the notes after the results.", "values": {"sites": null}, "structure": {"cell": {"a": 6.605, "c": 5.373}, "sites": [["Pu", "2c", "1/3", "2/3", 0.25], ["Pu", "6h", 0.831, 0.662, 0.25]], "relaxed_in": "r²SCAN", "starting_structure": "a calculated one from the Materials Project"}, "ground_state": {"method": "r²SCAN", "program": "dft", "energy_above_hull_meV_per_atom": 55, "magnetic_order": "antiferromagnetic"}, "notes_on_the_results": {"notes": ["The gradients are for atoms at rest. Vzz is the tensor's principal value of largest size, in 10²¹ V/m², and η its asymmetry. A site's number counts its element's sites in the structure's order.", "At Pu1, Vzz = −3.00 at right angles to c and η = 0.00.", "At Pu2, Vzz = −3.0 to +10.4 at right angles to c and η = 0.00 to 0.57.", "The remaining notes are on the crystal's structure and ground state.", "The crystal's relaxation moved far from the starting structure.", "The crystal's relaxation began in space group P6_3/m with 8 atoms in the primitive cell, and ended within 0.03 Å of the higher symmetry of space group P6_3/mmc.", "The crystal lies 55 meV per atom above another structure of this formula, one from the Materials Project in space group C2/m.", "In its magnetic order, a distortion strains the crystal by up to 0.5% and shifts atoms by up to 0.10 Å, which is averaged out in the structure that is given."]}, "run_times": {"this_property": ["r²SCAN single point with electric field gradients (8 atoms, 2,048 k-points, spin-polarised, 800 eV cutoff): 6.6 min on 32 vCPUs (AMD EPYC).", "r²SCAN single point with electric field gradients (8 atoms, 1,000 k-points, spin-polarised, 800 eV cutoff): 6.7 min on 16 vCPUs (AMD EPYC).", "Together these used 5.3 vCPU-hours."]}}